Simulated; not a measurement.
{"formula": "BaAl2Br8", "space_group": "P2/c", "property": "spin–orbit splittings at the band edges", "method": {"name": "r²SCAN with spin–orbit coupling", "program": "dft", "known_error": "In our tests on 11 semiconductors with no atom heavier than tellurium, r²SCAN's split-off energies were typically 5% under the measured ones (in Carrier and Wei, arXiv:cond-mat/0403409), while its gaps are usually too narrow, and its spin splittings have had only one test against measurement (Sakano et al., arXiv:1205.3005)."}, "notes": ["The bands, and so the gap, were made self-consistent with spin–orbit coupling, with no atom moved.", "The crystal has an inversion, which with time reversal keeps every level twofold, so no band's spins are split.", "Coordinates of k are in the reciprocal axes of the conventional cell.", "The remaining notes are on the crystal's structure and ground state.", "The gap of a halide in r²SCAN+rVV10 is typically 25 to 35% too narrow, by our tests."], "structure": {"cell": {"a": 7.985, "b": 7.46, "c": 13.145, "beta": 102.27}, "sites": [["Ba", "2e", 0, 0.1373, 0.25], ["Al", "4g", 0.204, 0.2782, 0.9447], ["Br", "4g", 0.0837, 0.2064, 0.6047], ["Br", "4g", 0.2608, 0.4408, 0.3869], ["Br", "4g", 0.2893, 0.2826, 0.1242], ["Br", "4g", 0.3561, 0.0673, 0.8724]], "relaxed_in": "r²SCAN+rVV10", "starting_structure": "a guess, made by putting other elements into another crystal's structure, and relaxing or resizing it with learned potentials"}, "values": {"r²SCAN_gap_without_the_coupling_eV": 4.9, "r²SCAN_gap_with_the_coupling_eV": 4.88, "valence_top_at": "zone-boundary point k = (0.5, 0, 0)", "conduction_bottom_at": "Γ", "valence_spin_splitting_meV": 0, "valence_spin_splitting_coefficient_α_eV_Å": 0, "conduction_spin_splitting_meV": 0, "conduction_spin_splitting_coefficient_α_eV_Å": 0}, "ground_state": {"method": "r²SCAN+rVV10", "program": "dft", "energy_above_hull_meV_per_atom": 0, "magnetic_order": "none"}, "notes_on_the_results": {"notes": ["Without the coupling, neither edge is a threefold level that lies clear of the other bands, so no split-off energy is given."]}, "run_times": {"this_property": ["r²SCAN single point (22 atoms, 12 k-points): 14 s on 4 vCPUs (Intel Xeon).", "r²SCAN single point (22 atoms, 60 k-points): 8 s on 16 vCPUs (AMD EPYC).", "r²SCAN single point with band energies, 2 runs (22 atoms, 12 k-points): 8 s (bands at 22 k-points) and 15 s (bands at 59 k-points) on 16 vCPUs.", "r²SCAN+SOC single point with band energies (22 atoms, 12 k-points, with a search for the band edges over many further k-points): 18 s on 16 vCPUs (AMD EPYC).", "Together these used 14 vCPU-minutes."]}}